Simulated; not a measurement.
{"formula": "Sr2MgMoO6", "space_group": "I4/m", "property": "point defect", "of": {"defect": "Mg on Mo's site"}, "method": {"name": "r²SCAN supercell at one k-point, searched from several starting structures in PBEsol, corrected for its size, and set against HSE06's band edges", "program": "VASP 6.6.1, with our DFT code for the band edges and the permittivity, and pydefect 0.10.1 for the correction"}, "notes": ["Charges from +4 to −4 were calculated, in a supercell of 60 atoms whose images lie 9.6 Å apart. There, at one mean-value k-point, away from Γ, VASP relaxed 37 defect structures with PBEsol, and then, with r²SCAN, the best at each charge that the defect held. A relaxation stops, often at its first step in the second functional, once it is predicted to gain under 4 meV more in the first or 8 meV in the second, and that gain is counted. One that runs out of steps may have up to 50 meV left. The size correction (after Kumagai and Oba) uses a static permittivity of 21 to 25 by axis.", "The remaining notes are on the crystal's structure and ground state.", "A measured crystal that otherwise matches it is reported with a distortion to a lower symmetry, which the calculated one lacks.", "The gap in r²SCAN is typically 20 to 30% too narrow, by our tests."], "structure": {"cell": {"a": 5.559, "c": 7.959}, "sites": [["Sr", "4d", 0, 0.5, 0.25], ["Mg", "2a", 0, 0, 0], ["Mo", "2b", 0, 0, 0.5], ["O", "4e", 0, 0, 0.259], ["O", "8h", 0.2239, 0.2946, 0]], "relaxed_in": "r²SCAN", "starting_structure": "a measured one from the Crystallography Open Database"}, "values": {"host_band_gap_eV": 3.54, "stable_charges": null, "transition_levels": [{"charges": "+1/0", "above_valence_band_eV": null, "below_conduction_band_eV": null}, {"charges": "0/-1", "above_valence_band_eV": null, "below_conduction_band_eV": null}, {"charges": "-1/-2", "above_valence_band_eV": null, "below_conduction_band_eV": null}, {"charges": "-2/-3", "above_valence_band_eV": null, "below_conduction_band_eV": null}, {"charges": "-3/-4", "above_valence_band_eV": 2.14, "below_conduction_band_eV": 1.4}], "formation_energy_with_fermi_level_at_valence_band_top_eV": {"+1": null, "0": null, "-1": null, "-2": null, "-3": 9.81, "-4": 11.95}, "formation_energy_with_fermi_level_in_mid_gap_eV": 4.49, "growth_for_these_energies": {"favours_the_defect": "most", "chemical_potentials_from_elements_at_0_K_eV": {"Mg": -4.85, "Mo": -7.83}, "in_equilibrium_with": ["O₂ gas at 1000 K and 1 bar", "solid MgO from the Materials Project", "solid SrO from the Materials Project"]}, "opposite_growth": {"chemical_potentials_from_elements_at_0_K_eV": {"Mg": -2.62, "Mo": 0.0}, "in_equilibrium_with": ["solid SrMoO₃ from the Materials Project"], "adds_to_formation_energy_eV": 5.61}, "unpaired_electrons": {"+1": 3, "0": null, "-1": null, "-2": 2, "-3": 1, "-4": 0}}, "ground_state": {"method": "r²SCAN", "program": "our DFT code", "energy_above_hull_meV_per_atom": 0, "magnetic_order": "none"}, "notes_on_the_results": {"notes": ["Aligned by the mean electrostatic potential, HSE06's valence-band top lies 0.73 eV below r²SCAN's, and its conduction-band bottom 0.24 eV above r²SCAN's, whose gap is 2.57 eV with the supercell's settings. Unless it is said below, a deep level stays put while those edges move, so its depth changes by that edge's shift.", "At a charge of +1 the hole has a wide orbital made of the band's own states, so that hole's energy is counted from the valence-band top, and moves with it from r²SCAN to HSE06. It isn't clear whether one of its orbitals shifts with a band edge from r²SCAN to HSE06, which leaves its donor level (between 2.35 and 2.87 eV below the conduction-band bottom) unsettled.", "At a charge of −4, it has 6 O at 2.05 Å, where Mo had 6 O at 1.91 Å. At a charge of −3, with one unpaired electron and 82% of the atoms' spin on six O, it has 6 O at 2.03 Å, where Mo had 6 O at 1.91 Å. At a charge of −2, with two unpaired electrons and 83% of the atoms' spin on six O, it has 6 O at 1.99 to 2.03 Å, where Mo had 6 O at 1.91 Å. At a charge of −1, with three unpaired electrons and 86% of the atoms' spin on six O, it has 6 O at 1.99 Å, where Mo had 6 O at 1.91 Å. At a charge of 0, with two unpaired electrons and 84% of the atoms' spin on five O, it has 6 O at 1.96 to 2.00 Å, where Mo had 6 O at 1.91 Å.", "The following capture's numbers are only for information, and aren't settled, since the energy of one of its two charges isn't. At a charge of −2 the defect can capture an electron from the conduction-band bottom, which frees 1.81 eV. The atoms then move, by 2.1 amu^½ Å in mass-weighted distance, and give 0.58 eV to phonons, so the emission peaks at 1.23 eV. Of that relaxation, 0.38 eV is the correction for the cell's size, mostly for the ions' polarisation beyond it. The motion and its forces are only those within the cell. By the forces that set off that motion, the phonons' mean energy is 49 meV, and so the Huang–Rhys factor is 12. That makes the band 0.40 eV wide at half its height in the cold, and 0.46 eV at 300 K. The two states' parabolas cross 0.64 eV up, which is the classical barrier to capture without light. Any error in HSE06's gap passes into these energies. Stiff modes rule the phonons' mean energy, so the Huang–Rhys factor is a lower bound. The electron is taken from its band's edge, though by this method it first traps itself in this crystal, by 0.34 eV, which would lower the zero-phonon line by as much. In our tests in GaN, this method's emission peaks were 0.15 to 0.9 eV too low.", "The spin isn't settled, since with four unpaired electrons the charge of 0 lies only about 0.07 eV higher than with two; and with one unpaired electron the charge of −1 lies only about 0.01 eV higher than with three.", "This method gives each carrier all of its band edge's move from r²SCAN to HSE06, or none of it, though a carrier may really take a part. Carriers that several atoms near the defect share are given none, which may leave the calculated state too low at a charge of +1, 0, −1, −2 and −3. Carriers in a wide orbital are given all of it, which raises the calculated state by 4.4 eV at a charge of +4, 2.9 eV at +2 and 0.7 eV at +1, and may be too much. So the energy at a charge of +4, +2, +1, 0, −1 or −2 turns on that, and isn't settled. That leaves the list of stable charges and the levels (+1/0), (0/−1), (−1/−2) and (−2/−3) unsettled.", "These numbers aren't settled, and are only for information. The charges that came out stable are +1, 0, −1, −2, −3 and −4. With the Fermi level at the valence-band top, the formation energy came out at 7.80 eV at a charge of +4, 7.16 eV at +2, 4.77 eV at +1, 5.45 eV at 0, 6.43 eV at −1 and 8.07 eV at −2. Counted from the valence-band top, the runs put the level (+1/0) at 0.67 eV, the level (0/−1) at 0.98 eV, the level (−1/−2) at 1.65 eV and the level (−2/−3) at 1.73 eV.", "O₂ is taken as no richer than at 1000 K and 1 bar, and all else is at 0 K. With the Fermi level less than 0.55 eV below the conduction-band bottom its energy is below zero, so it would form until it had pushed the Fermi level back.", "The size correction reaches 2.6 eV, so the energy at a charge of −3 and −4 is less sure. By this method, the last hole at a charge of +1 is bound hardly more deeply, if at all, than one that traps itself in the perfect crystal, which gains 0.55 eV with its self-interaction avoided. So it may belong or pass to the host, and that charge may not be stable. Its structure at a charge of +1 isn't described here, and may differ by bonds that are broken or made. Each charge's spin was chosen at a k-point that splits degenerate levels, and in PBEsol unless another came close there, so a higher one may be the true one. Only the nearest neighbours are listed, so longer bonds may be left out. In such a compound of Mo, HSE06's gap may be too wide as well as too narrow, and the levels' depths err with it. The edges' error also passes into the formation energies of charged states, and of those with a shallow or localised carrier.", "The remaining notes are on the crystal's structure and ground state.", "The crystal's relaxation began in space group P-1 with 10 atoms in the primitive cell, and ended within 0.03 Å of the higher symmetry of space group I4/m."], "on_the_method": {"known_error": "This sort of defect wasn't checked systematically, but donors' levels deeper than 0.1 eV were 0.4 eV from measured ones on average, and anion vacancies' 0.6 eV; formation energies were 0.5 eV off for Schottky and Frenkel pairs, nearly all in halides, and a like calculation of neutral oxygen vacancies was 0.8 eV off."}}, "run_times": {"this_property": ["Our DFT code, r²SCAN single point (10 atoms, 4×4×4 k-mesh): 7 s on 4 vCPUs (AMD EPYC).", "Our DFT code, r²SCAN single point (10 atoms, 7×7×7 k-mesh): 10 s on 16 vCPUs (AMD EPYC).", "Our DFT code, HSE06 single point with band energies (10 atoms, 4×4×4 k-mesh, bands at 1 k-point): 35 s on 16 vCPUs (AMD EPYC).", "Our DFT code, r²SCAN single point with band energies (10 atoms, 210 k-points, bands at 4 k-points): 16 s on 4 vCPUs (AMD EPYC).", "Our DFT code, r²SCAN DFPT Γ-point phonons, permittivity and Born charges with their ground state (10 atoms, 5×5×5 k-mesh, further k-points of its own for the field's response): 34 s on 16 vCPUs (AMD EPYC).", "pydefect, finite-size charge corrections, 48 runs: 2 to 3 s each on 4 vCPUs (AMD EPYC), summing to 2.0 min.", "Its runs, timed or not, include those on the perfect crystal, and any on an element, but not those behind its hull of competing phases."]}}